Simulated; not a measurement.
{"formula": "TaPd9Sb2", "space_group": "P4/mmm", "property": "plasma frequency and Fermi velocity", "method": {"name": "r²SCAN", "program": "The DFT code and BoltzTraP2 26.3.1", "known_error": "In our tests on 28 metals, its plasma frequencies missed the measured ones by 13% in the median and were mostly too high, most of all in the magnets Fe and FeSn, at 1.7 and 2.6 times the measured."}, "notes": ["BoltzTraP2 interpolated the bands from 1791 irreducible k-points. The sums over the Fermi surface are at 300 K, without spin–orbit coupling. The plasma frequency is Drude's, unscreened. All electrons are taken to have one mean free path λ, which isn't calculated. Correlations that make electrons heavier are left out."], "structure": {"cell": {"a": 3.973, "c": 12.167}, "sites": [["Ta", "1a", 0, 0, 0], ["Pd", "1c", 0.5, 0.5, 0], ["Pd", "2e", 0, 0.5, 0.5], ["Pd", "2h", 0.5, 0.5, 0.3239], ["Pd", "4i", 0, 0.5, 0.1546], ["Sb", "2g", 0, 0, 0.3379]], "relaxed_in": "r²SCAN", "starting_structure": "a calculated one from the Alexandria database"}, "values": {"plasma_frequency_eV": 3.19, "rms_fermi_velocity_1e5_m_per_s": 2.96, "resistivity_times_mean_free_path_1e-16_ohm_m2": 16.0, "lowest_plasma_frequency_eV": 2.46, "highest_plasma_frequency_eV": 3.5, "resistivity_times_mean_free_path_along_best_axis_1e-16_ohm_m2": 13.5, "resistivity_times_mean_free_path_along_worst_axis_1e-16_ohm_m2": 25.2}, "ground_state": {"method": "r²SCAN", "program": "dft", "energy_above_hull_meV_per_atom": 52, "magnetic_order": "none"}, "notes_on_the_results": {"notes": ["The plasma frequency is 3.50 eV in the ab plane and 2.46 along c, with a root mean square of 3.19. On their own k-mesh, these sums have 0.71 states per eV and atom at the Fermi level.", "The resistivity times λ is 13.5 × 10⁻¹⁶ Ω m² in the ab plane and 25.2 along c, with a harmonic mean of 16.0."]}, "run_times": {"this_property": ["r²SCAN single point with band energies (12 atoms, 256 k-points, bands at 56 k-points): 39 s on 4 vCPUs (Intel Xeon).", "r²SCAN single point with band energies, 10 runs (12 atoms, 256 k-points): from 16 s (bands at 270 k-points) to 84 s (bands at 597 k-points) on 16 vCPUs, summing to 6.4 min.", "BoltzTraP2, band interpolation and Boltzmann transport, 5 runs (12 atoms, 7 bands): from 4 s (56 irreducible k-points) to 22 s (1,791 irreducible k-points) on 4 vCPUs (AMD EPYC), summing to 40 s.", "Together these used 1.8 vCPU-hours."]}}